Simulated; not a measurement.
{"formula": "LiPaBr4", "space_group": "C2/m", "property": "one free layer's structure and bands, and the energy to peel it off the crystal", "method": {"name": "r²SCAN+rVV10, with HSE06 for the gap that is marked so", "program": "dft", "known_error": "Layers with moments or a Hubbard U are all but untested against measurement, and in our tests of r²SCAN+rVV10 on others its exfoliation energies lay within the wide scatter of measurements for three crystals and 35% under the one measurement for a fourth, the gaps of 11 monolayers were on average a fifth narrower than tunnelling spectra give on a substrate (which itself narrows them), and the ionisation energies of three dichalcogenides were within 0.15 eV of the usual values on a substrate, so that with the narrow gaps their affinities came out 0.4 to 0.6 eV too large, while wide-gap BN's ionisation energy was 1.5 eV too small. Those tests were all without HSE06."}, "notes": ["X lies along the layer's a, and Y along its b.", "The f electrons may fill other orbitals in each run in HSE06 or with spin–orbit coupling, which isn't checked, so those gaps are less sure.", "The layer's other figures leave out spin–orbit coupling.", "The free layer keeps the order of spins that it has within the crystal, and no other was tried.", "The shortest contact between the crystal's layers is Br–Br.", "The layer was relaxed with about 14 Å of vacuum between its images, keeping its symmetry, and wasn't tested for distortions or unstable vibrations. Its cell is converged to about 0.3% by its stress, with any steps made between relaxations in fixed cells.", "The space group and the ground state are the bulk crystal's, as are the sizes of the errors in the later notes, though their warnings about the method hold for the layer too.", "The remaining notes are on the crystal's structure and ground state.", "Few compounds of Pa have been made, so a missing competing phase is likelier than usual.", "A partly filled 5f shell has several states in r²SCAN, and a calculation can end in one that is up to 0.1 eV per atom above the lowest, with another gap and another ranking of the magnetic orders.", "r²SCAN puts the filled 5f levels of protactinium too high and the empty ones too low, so the real gap may be much wider than r²SCAN's, as it was by 1.5 to 2 eV in our tests of three dioxides.", "With spin–orbit coupling a gap in r²SCAN+rVV10 is usually too narrow, so it needn't be nearer the real one than the gap without.", "r²SCAN+rVV10 can choose the wrong magnetic order, or give one to a crystal that really has none."], "caution": "Some of these results are doubtful; see the notes after them.", "values": {"exfoliation_energy_meV_per_Å2": 11.7, "exfoliation_energy_meV_per_atom": 53, "exfoliation_energy_from_a_better_stacking_meV_per_Å2": 11.9, "layer_band_gap_eV": 0.58, "layer_gap_is_direct": null, "layer_least_direct_gap_within_one_spin_eV": 0.58, "layer_least_direct_gap_at": "S", "layer_band_gap_hse06_eV": 0.92, "layer_band_gap_with_spin_orbit_eV": 0.38, "layer_ionisation_energy_eV": 4.38, "layer_electron_affinity_eV": 3.8, "layer_magnetic_order": "ferromagnetic", "layer_net_moment_μB_per_formula_unit": 2.0, "layer_thickness_between_outermost_nuclei_Å": 3.56, "layer_strain_when_freed_percent": {"least": -0.2, "greatest": 0.1}, "layer_spacing_in_the_crystal_Å": 6.51, "shortest_contact_between_layers_Å": 3.77}, "structure": {"free_layer": {"layer_group_in_its_standard_setting": "p2/m11", "cell": {"a": 3.826, "b": 7.137, "gamma": 90.0}, "columns": ["element", "x", "y", "height_Å", "moment_within_its_sphere_μB"], "atoms": [["Li", 0.0, 0.0, 0.0, 0.0], ["Pa", 0.5, 0.5, 0.0, 1.46], ["Br", 0.0, 0.3167, -1.78, -0.01], ["Br", 0.5, 0.8383, -1.51, -0.01], ["Br", 0.5, 0.1617, 1.51, -0.01], ["Br", 0.0, 0.6833, 1.78, -0.01]], "relaxed_in": "r²SCAN+rVV10"}, "bulk_crystal": {"cell": {"a": 14.549, "b": 3.834, "c": 7.13, "beta": 116.54}, "sites": [["Li", "2a", 0, 0, 0], ["Pa", "2d", 0, 0.5, 0.5], ["Br", "4i", 0.1348, 0, 0.8089], ["Br", "4i", 0.3828, 0, 0.7302]], "relaxed_in": "r²SCAN+rVV10", "starting_structure": "a calculated one from the Alexandria database"}}, "ground_state": {"method": "r²SCAN+rVV10", "program": "dft", "energy_above_hull_meV_per_atom": 62, "magnetic_order": "ferromagnetic", "kind_of_order_is_decided_in_this_method": false}, "notes_on_the_results": {"notes": ["By an estimate from runs of rigid layers, the crystal would gain 0.2 meV/Å² by sliding its layers to another stacking.", "The layer's gap comes out indirect, with its valence top at X and its conduction bottom at S, but by under 0.1 eV, too little for the method to settle.", "In HSE06, by the DFT code, at the same positions and without spin–orbit coupling, the layer's gap is 0.92 eV. The crystal's gap in HSE06 is 0.91 eV.", "In the DFT code's r²SCAN+rVV10, the layer's gap is 0.38 eV with spin–orbit coupling and 0.58 eV without. The gaps alone don't show whether it has inverted the bands. The run with the coupling was started with the spins along the layer's normal.", "The layer keeps about the crystal's gap, which suggests that its f electrons fill the same orbitals. If they don't, the exfoliation energy may be far off.", "The remaining notes are on the crystal's structure and ground state.", "The ground state's moments on protactinium are the spins alone, without the orbital moments that spin–orbit coupling brings. The real moments on protactinium, and their order, may be quite different, or they may vanish.", "The magnetic order is undecided, since the lowest states are too close to rank with confidence.", "The gap depends on the order: in r²SCAN+rVV10 and on the same k-points, another state, with opposed spins and no net moment, has a gap that is 0.15 eV wider."]}, "run_times": {"this_property": ["r²SCAN+rVV10 single point, 7 runs (6 atoms, 240 k-points, spin-polarised): 13 to 37 s each on 16 vCPUs, summing to 2.3 min.", "r²SCAN+rVV10 single point, 2 runs (6 atoms, 40 k-points, spin-polarised, cell with vacuum): 30 to 38 s each on 4 vCPUs (Intel Xeon).", "r²SCAN+rVV10 relaxation in a fixed cell, 4 runs (6 atoms, 40 k-points, spin-polarised, cell with vacuum): from 17 s (2 steps) to 40 s (4 steps) on 16 vCPUs (Intel Xeon), summing to 1.7 min.", "r²SCAN+rVV10 single point with band energies, 5 runs (6 atoms, spin-polarised): from 13 s (40 k-points, bands at 31 k-points, cell with vacuum) to 21 s (40 k-points, bands at 88 k-points, cell with vacuum) on 16 vCPUs, summing to 87 s.", "HSE06 single point with band energies, 4 runs (6 atoms, bands at 2 k-points, spin-polarised): from 1.8 min (48 k-points) to 7.4 min (18 k-points) on 16 vCPUs (Intel Xeon), summing to 16 min.", "PBEsol+U single point, 4 runs (6 atoms, spin-polarised): from 6 s (16 k-points) to 25 s (8 k-points, cell with vacuum) on 4 vCPUs (Intel Xeon), summing to 49 s.", "PBEsol+U search for the lowest filling of the orbitals, 2 runs (6 atoms, spin-polarised, light settings): 8 s (16 k-points) and 19 s (8 k-points, cell with vacuum) on 4 vCPUs (Intel Xeon).", "r²SCAN+rVV10+SOC single point with band energies, 2 runs (6 atoms, 30 k-points): 23 s (with a search for the band edges over many further k-points) and 28 s (bands at 16 k-points) on 16 vCPUs (Intel Xeon).", "Together these used 6.1 vCPU-hours."]}}